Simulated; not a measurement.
{"formula": "RhSi3P2", "space_group": "P1", "property": "elastic stiffness", "method": {"name": "r²SCAN, from the stresses under strains of about 1% with the atoms relaxed, at 0 K", "program": "dft", "known_error": "In our tests of r²SCAN on semiconductors and insulators without moments, the bulk modulus was typically 6% from the measured one (167 crystals), and the shear modulus 4%, mostly too high (57)."}, "notes": ["The constants are the independent ones, in Voigt's notation, with x along a and y in the plane of a and b.", "The first three moduli are a polycrystal's, as Hill's means of Reuss's and Voigt's bounds, and they give the sound speeds and the Debye temperature. The hydrostatic bulk modulus is a single crystal's, in the limit of zero pressure. The minimum conductivity is Cahill's estimate of what vibrations alone would carry in the same solid fully disordered, at high temperature, and isn't the crystal's.", "An elastically stable crystal can still have unstable vibrations."], "values": {"bulk_modulus_GPa": 128, "shear_modulus_GPa": 87.0, "young_modulus_GPa": 213, "poisson_ratio": 0.22, "elastically_stable": true, "elastic_constants_GPa": {"C11": 237, "C12": 83.1, "C13": 92.2, "C22": 281, "C23": 51.6, "C33": 197, "C44": 80.0, "C55": 112, "C66": 111, "C14": 5.4, "C15": 5.5, "C16": -20.2, "C24": -37.5, "C25": -22.5, "C26": 14.3, "C34": 10.2, "C35": 12.1, "C36": -9.7, "C45": -12.6, "C46": -19.0, "C56": 1.1}, "density_g_per_cm3": 4.15, "hydrostatic_bulk_modulus_GPa": 126, "bulk_modulus_bounds_GPa": [126, 130], "shear_modulus_bounds_GPa": [80.8, 93.2], "universal_anisotropy_index": 0.79, "bulk_over_shear_modulus": 1.47, "young_moduli_along_x_y_z_GPa": [176, 218, 156], "linear_compressibilities_along_x_y_z_per_TPa": [2.06, 2.38, 3.47], "longitudinal_sound_speed_km_per_s": 7.67, "transverse_sound_speed_km_per_s": 4.58, "mean_sound_speed_km_per_s": 5.07, "debye_temperature_K": 591, "minimum_lattice_thermal_conductivity_W_per_m_K": 1.4}, "structure": {"cell": {"a": 5.125, "b": 5.528, "c": 7.534, "alpha": 95.21, "beta": 93.19, "gamma": 109.65}, "sites": [["Rh", "1a", 0, 0, 0], ["Rh", "1a", 0.1243, 0.2476, 0.3936], ["Si", "1a", 0.1931, 0.7245, 0.8249], ["Si", "1a", 0.3357, 0.997, 0.2256], ["Si", "1a", 0.4802, 0.2779, 0.6365], ["Si", "1a", 0.6973, 0.6106, 0.083], ["Si", "1a", 0.778, 0.2464, 0.1697], ["Si", "1a", 0.8144, 0.8725, 0.4949], ["P", "1a", 0.3173, 0.3875, 0.8951], ["P", "1a", 0.4303, 0.6513, 0.3089], ["P", "1a", 0.6288, 0.9687, 0.7512], ["P", "1a", 0.9189, 0.523, 0.5692]], "relaxed_in": "r²SCAN", "starting_structure": "a calculated one from the Alexandria database"}, "ground_state": {"method": "r²SCAN", "program": "dft", "energy_above_hull_meV_per_atom": 75, "magnetic_order": "none"}, "notes_on_the_results": {"notes": ["The remaining notes are on the crystal's structure and ground state.", "At its size, the gap in r²SCAN is typically 20 to 40% too narrow, by our tests, and can be under half the real one."]}, "run_times": {"this_property": ["r²SCAN relaxation in a fixed cell for the elastic constants, 12 runs (12 atoms, 280 k-points, 5 steps): 32 to 44 s each on 16 vCPUs (AMD EPYC), summing to 7.8 min."]}}